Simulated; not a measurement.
{"formula": "YIn", "space_group": "P4/mmm", "property": "a calculation that gave no result", "of": {"calculation": "magnetocrystalline anisotropy", "settings": {"functional": "r2SCAN", "self-consistent": false}}, "method": {"name": "magnetocrystalline anisotropy, for the crystal as relaxed in r²SCAN", "program": "dft"}, "caution": "The crystal's structure or ground state is in some doubt; see the notes after the results.", "structure": {"cell": {"a": 3.467, "c": 4.386}, "sites": [["Y", "1a", 0, 0, 0], ["In", "1d", 0.5, 0.5, 0.5]], "relaxed_in": "r²SCAN", "starting_structure": "a calculated one from the Materials Project"}, "ground_state": {"method": "r²SCAN", "program": "dft", "energy_above_hull_meV_per_atom": 8, "magnetic_order": "antiferromagnetic"}, "notes_on_the_results": {"notes": ["The anisotropy is not settled, since the spins' response to spin–orbit coupling could not be solved.", "The remaining notes are on the crystal's structure and ground state.", "The crystal lies 8 meV per atom above another structure of this formula, one built by analogy with a form of YAl, in space group Cmcm.", "DFT often gives a metal weak moments that the real one lacks, so this one's may not be real."]}, "run_times": {"this_calculation": ["r²SCAN single point with force-theorem magnetic anisotropy, stopped by an error (4 atoms, 432 k-points, spin-polarised): 7 s on 16 vCPUs (AMD EPYC)."]}}